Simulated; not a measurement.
{"material": "Al(111) on Al₂O₃(0001) (corundum structure)", "family": "metal films on oxides and halides", "design": {"metal": "Al(111)", "substrate": "Al2O3(0001)"}, "interface": "Al(111) on Al₂O₃(0001) (corundum structure)", "metal_structure": "fcc", "model": "A clean film on a clean face, at 0 K. It is strained to a common cell with at least six of its atoms to a layer, and never to a smaller one or a multiple of that, even where the two lattices match, so it usually meets the face at many different sites. The work of adhesion is the work to part them, or twice the metal's surface energy if that is less. The contact angle follows from it by the Young–Dupré equation.", "method": "r²SCAN+rVV10 with PAW at 450 eV, in the DFT code. The learned potential PET-MAD searched for the face's reconstruction and the film's placing, and DFT relaxed the lowest that it found, with the ceramic's lower half held and the film's outer layers rigid. There is no dipole correction. Each material's crystal and surface energy, and an insulator's band edges, were calculated once beforehand, and aren't among this design's timed runs.", "check_against_measurements": {"summary": "The work of adhesion was compared with published wetting, mostly read at second hand (Harding 1970, Ogino 1973, Li 1992, Gladkikh 2015, and others). Nearly all is of liquid drops, whose works were divided by 0.78, the median ratio of the liquids' measured tensions to the calculated surface energies. On 46 pairs, changes were 0.73 J/m² off, against 0.84 for predicting none, but changes of substrate alone were no better than predicting none, and Fe, Co and Ni on silica came out about 1 J/m² too low. So the least change is supported only for a change of metal. A single contact angle, fitted to all pairs, does better, at 0.60. Pairs that reacted in the laboratory were left out, though some are allowed here, such as Ti on MgO. The angle was not scored, and the height and the barrier are unchecked. Three pairs that were found later, on Y₂O₃ and BaTiO₃, were missed by 0.4 to 0.6 J/m², and leave those figures nearly as they are. Only 16 of the listed crystals were compared, so the rest are unchecked, as are films of Sb, Bi and compounds.", "properties": {"work of adhesion": {"bar": "missed, with an error in a change of 0.73 J/m² where at most 0.45 was allowed, and 73% of signs right where 80% were needed", "least_change_taken_as_resolved": "0.8 J/m²"}}, "failed": {"a work of adhesion's change between two substrates": "an error in a change of 0.68 J/m², against a bar of 0.45 and 0.60 for predicting no change"}}, "work_of_adhesion_J_per_m2": 0.91, "work_to_part_J_per_m2": 0.91, "work_to_part_before_sides_relax_J_per_m2": 1.96, "work_to_part_by_PET_MAD_J_per_m2": 0.7, "given_back_as_sides_relax_J_per_m2": {"film": 0.38, "ceramic": 0.67}, "contact_angle_degrees": 97, "metal_surface_energy_J_per_m2": 1.03, "ceramic_surface_energy_mean_of_both_faces_J_per_m2": 2.13, "first_layer_above_highest_ceramic_atom_angstrom": 2.19, "first_layer_to_nearest_ceramic_atom": {"Al–Al": {"least_angstrom": 2.66, "mean_angstrom": 2.81, "film_atoms": 17, "film_atoms_near_the_least": 16, "near_means_within_angstrom": 0.35}, "Al–O": {"least_angstrom": 1.91, "mean_angstrom": 2.79, "film_atoms": 17, "film_atoms_near_the_least": 5, "near_means_within_angstrom": 0.35}}, "in_the_top_angstrom_of_a_cell_of_the_bare_face": "1 Al and 3 O", "area_angstrom2": 117.3, "film_principal_strains": [0.0596, -0.0548], "angle_as_laid_between_film_shortest_in_plane_bond_and_face_shortest_repeat_degrees": 24.5, "k_mesh": [5, 1, 1], "electron_barrier_with_HSE06_edges_eV": 4.41, "ceramic_HSE06_gap_on_its_mesh_eV": 8.16, "barrier_range_over_the_middle_atoms_eV": 0.44, "barrier_definition": "The bulk's HSE06 conduction edge, lined up on the electrostatic potential at the slab's middle atoms, less the slab's r²SCAN+rVV10 Fermi level. The range is the span of those atoms' line-ups. That span is between single sites of a thin, relaxed slab, and isn't the mean's error. In 173 test designs the innermost atoms alone moved the mean by at most about 0.25 eV.", "bulk_HSE06_and_r2SCAN_edges_seconds_on_16_CPUs": 27, "structure_relaxed_by_PET_MAD": {"cell_angstrom": [[4.752, 0.0, 0.0], [0.0, 24.693, 0.0], [0.0, 0.0, 27.511]], "elements": ["Al", "Al", "Al", "Al", "Al", "Al", "O", "O", "O", "O", "O", "O", "O", "O", "O", "O", "O", "O", "O", "O", "O", "O", "O", "O", "Al", "Al", "Al", "Al", "Al", "Al", "Al", "Al", "Al", "Al", "Al", "Al", "O", "O", "O", "O", "O", "O", "O", "O", "O", "O", "O", "O", "O", "O", "O", "O", "O", "O", "Al", "Al", "Al", "Al", "Al", "Al", "Al", "Al", "Al", "Al", "Al", "Al", "O", "O", "O", "O", "O", "O", "O", "O", "O", "O", "O", "O", "O", "O", "O", "O", "O", "O", "Al", "Al", "Al", "Al", "Al", "Al", "Al", "Al", "Al", "Al", "Al", "Al", "O", "O", "O", "O", "O", "O", "O", "O", "O", "O", "O", "O", "O", "O", "O", "O", "O", "O", "Al", "Al", "Al", "Al", "Al", "Al", "Al", "Al", "Al", "Al", "Al", "Al", "Al", "Al", "Al", "Al", "Al", "Al", "Al", "Al", "Al", "Al", "Al", "Al", "Al", "Al", "Al", "Al", "Al", "Al", "Al", "Al", "Al", "Al", "Al", "Al", "Al", "Al", "Al", "Al", "Al", "Al", "Al", "Al", "Al", "Al", "Al", "Al", "Al", "Al", "Al", "Al", "Al", "Al", "Al", "Al", "Al", "Al", "Al", "Al", "Al", "Al", "Al", "Al", "Al", "Al", "Al", "Al", "Al", "Al", "Al", "Al", "Al", "Al"], "positions_angstrom": [[4.75, 2.741, 5.5], [2.374, 6.857, 5.5], [4.75, 10.972, 5.5], [2.374, 15.088, 5.5], [4.75, 19.203, 5.5], [2.374, 23.319, 5.5], [3.876, 1.307, 5.658], [1.5, 5.422, 5.658], [3.876, 9.538, 5.658], [1.5, 13.653, 5.658], [3.876, 17.768, 5.658], [1.5, 21.884, 5.658], [1.678, 2.702, 5.659], [4.054, 6.817, 5.659], [1.678, 10.933, 5.659], [4.054, 15.048, 5.659], [1.678, 19.164, 5.659], [4.054, 23.279, 5.659], [1.569, 0.101, 5.658], [3.945, 4.216, 5.658], [1.569, 8.332, 5.658], [3.945, 12.447, 5.658], [1.569, 16.563, 5.658], [3.945, 20.678, 5.658], [4.75, 24.691, 6.536], [2.374, 4.114, 6.536], [4.75, 8.229, 6.536], [2.374, 12.344, 6.536], [4.75, 16.46, 6.536], [2.374, 20.575, 6.536], [2.375, 1.37, 6.803], [4.751, 5.486, 6.803], [2.375, 9.601, 6.803], [4.751, 13.716, 6.803], [2.375, 17.832, 6.803], [4.751, 21.947, 6.803], [3.273, 24.688, 7.804], [0.897, 4.111, 7.804], [3.273, 8.226, 7.804], [0.897, 12.342, 7.804], [3.273, 16.457, 7.804], [0.897, 20.573, 7.804], [3.118, 2.836, 7.804], [0.742, 6.952, 7.804], [3.118, 11.067, 7.804], [0.742, 15.183, 7.804], [3.118, 19.298, 7.804], [0.742, 23.414, 7.804], [0.735, 1.281, 7.804], [3.111, 5.396, 7.804], [0.735, 9.512, 7.804], [3.111, 13.627, 7.804], [0.735, 17.742, 7.804], [3.111, 21.858, 7.804], [0.0, 2.744, 8.661], [2.376, 6.859, 8.661], [0.0, 10.974, 8.661], [2.376, 15.09, 8.661], [0.0, 19.205, 8.661], [2.376, 23.321, 8.661], [-0.004, -0.0, 9.135], [2.376, 4.104, 9.143], [-0.005, 8.232, 9.142], [2.382, 12.351, 9.144], [0.01, 16.46, 9.144], [2.382, 20.588, 9.135], [1.508, 2.72, 10.001], [3.88, 6.843, 9.993], [1.503, 10.961, 9.994], [3.864, 15.12, 10.023], [1.456, 19.236, 10.001], [3.833, 23.311, 9.954], [4.014, 3.986, 10.0], [1.629, 8.102, 10.009], [4.014, 12.23, 10.017], [1.683, 16.383, 10.008], [4.043, 20.48, 10.0], [1.641, 24.579, 9.969], [4.012, 1.483, 10.006], [1.634, 5.602, 10.007], [4.0, 9.722, 10.007], [1.645, 13.832, 9.963], [3.999, 17.917, 9.992], [1.623, 22.018, 9.996], [2.378, 1.301, 10.95], [4.747, 5.43, 10.925], [2.358, 9.563, 10.926], [4.776, 13.721, 10.975], [2.349, 17.883, 10.917], [4.73, 21.995, 10.915], [4.809, 2.716, 11.251], [2.418, 6.863, 11.261], [4.776, 10.992, 11.264], [2.404, 15.078, 11.248], [4.736, 19.186, 11.251], [2.381, 23.303, 11.257], [0.9, 1.391, 12.122], [3.294, 5.541, 12.092], [0.905, 9.658, 12.086], [3.276, 13.769, 12.093], [0.877, 17.855, 12.065], [3.255, 21.957, 12.078], [3.133, 0.031, 12.096], [0.768, 4.169, 12.064], [3.142, 8.299, 12.065], [0.749, 12.393, 12.093], [3.088, 16.432, 12.416], [0.663, 20.544, 12.375], [3.28, 2.662, 12.337], [0.91, 6.784, 12.407], [3.257, 10.911, 12.429], [0.836, 14.986, 12.11], [3.153, 19.091, 12.082], [0.801, 23.19, 12.089], [4.793, 24.649, 12.648], [2.384, 4.184, 12.656], [4.754, 8.313, 12.674], [2.357, 12.451, 12.677], [4.861, 16.436, 12.656], [2.432, 20.555, 12.654], [1.16, 3.322, 15.146], [3.57, 2.325, 14.194], [2.021, 0.392, 15.144], [1.082, 6.389, 14.297], [3.609, 4.969, 15.136], [1.065, 9.232, 15.139], [3.407, 7.718, 15.141], [0.801, 12.035, 15.101], [3.353, 10.554, 14.316], [0.593, 15.02, 15.126], [3.079, 13.569, 15.133], [5.065, 17.889, 15.126], [2.741, 16.51, 14.301], [4.936, 20.729, 14.227], [2.654, 19.285, 15.144], [4.541, 23.562, 15.19], [2.295, 22.135, 15.159], [3.247, 3.232, 17.313], [1.013, 1.785, 17.409], [3.553, 0.343, 17.42], [2.936, 6.182, 17.452], [0.706, 4.746, 17.398], [2.694, 9.086, 17.426], [0.459, 7.6, 17.33], [2.434, 11.955, 17.352], [4.915, 10.536, 17.408], [2.14, 14.897, 17.43], [4.66, 13.428, 17.419], [1.879, 17.753, 17.414], [4.357, 16.343, 17.35], [1.58, 20.661, 17.371], [4.112, 19.235, 17.435], [1.311, 23.577, 17.431], [3.844, 22.086, 17.442], [4.887, 3.2, 19.708], [2.651, 1.748, 19.708], [0.415, 0.295, 19.708], [4.608, 6.105, 19.708], [2.372, 4.653, 19.708], [4.328, 9.01, 19.708], [2.092, 7.558, 19.708], [4.049, 11.915, 19.708], [1.812, 10.463, 19.708], [3.769, 14.82, 19.708], [1.533, 13.368, 19.708], [3.49, 17.725, 19.708], [1.253, 16.273, 19.708], [3.21, 20.63, 19.708], [0.974, 19.178, 19.708], [2.931, 23.535, 19.708], [0.694, 22.083, 19.708], [1.719, 3.2, 22.011], [4.235, 1.748, 22.011], [1.999, 0.295, 22.011], [1.44, 6.105, 22.011], [3.956, 4.653, 22.011], [1.16, 9.01, 22.011], [3.676, 7.558, 22.011], [0.881, 11.915, 22.011], [3.396, 10.463, 22.011], [0.601, 14.82, 22.011], [3.117, 13.368, 22.011], [5.074, 17.725, 22.011], [2.837, 16.273, 22.011], [4.794, 20.63, 22.011], [2.558, 19.178, 22.011], [4.515, 23.535, 22.011], [2.278, 22.083, 22.011]]}, "structure_relaxed_by_DFT": {"cell_angstrom": [[4.752, 0.0, 0.0], [0.0, 24.693, 0.0], [0.0, 0.0, 27.511]], "elements": ["Al", "Al", "Al", "Al", "Al", "Al", "O", "O", "O", "O", "O", "O", "O", "O", "O", "O", "O", "O", "O", "O", "O", "O", "O", "O", "Al", "Al", "Al", "Al", "Al", "Al", "Al", "Al", "Al", "Al", "Al", "Al", "O", "O", "O", "O", "O", "O", "O", "O", "O", "O", "O", "O", "O", "O", "O", "O", "O", "O", "Al", "Al", "Al", "Al", "Al", "Al", "Al", "Al", "Al", "Al", "Al", "Al", "O", "O", "O", "O", "O", "O", "O", "O", "O", "O", "O", "O", "O", "O", "O", "O", "O", "O", "Al", "Al", "Al", "Al", "Al", "Al", "Al", "Al", "Al", "Al", "Al", "Al", "O", "O", "O", "O", "O", "O", "O", "O", "O", "O", "O", "O", "O", "O", "O", "O", "O", "O", "Al", "Al", "Al", "Al", "Al", "Al", "Al", "Al", "Al", "Al", "Al", "Al", "Al", "Al", "Al", "Al", "Al", "Al", "Al", "Al", "Al", "Al", "Al", "Al", "Al", "Al", "Al", "Al", "Al", "Al", "Al", "Al", "Al", "Al", "Al", "Al", "Al", "Al", "Al", "Al", "Al", "Al", "Al", "Al", "Al", "Al", "Al", "Al", "Al", "Al", "Al", "Al", "Al", "Al", "Al", "Al", "Al", "Al", "Al", "Al", "Al", "Al", "Al", "Al", "Al", "Al", "Al", "Al", "Al", "Al", "Al", "Al", "Al", "Al"], "positions_angstrom": [[4.75, 2.741, 5.5], [2.374, 6.857, 5.5], [4.75, 10.972, 5.5], [2.374, 15.088, 5.5], [4.75, 19.203, 5.5], [2.374, 23.319, 5.5], [3.876, 1.307, 5.658], [1.5, 5.422, 5.658], [3.876, 9.538, 5.658], [1.5, 13.653, 5.658], [3.876, 17.768, 5.658], [1.5, 21.884, 5.658], [1.678, 2.702, 5.659], [4.054, 6.817, 5.659], [1.678, 10.933, 5.659], [4.054, 15.048, 5.659], [1.678, 19.164, 5.659], [4.054, 23.279, 5.659], [1.569, 0.101, 5.658], [3.945, 4.216, 5.658], [1.569, 8.332, 5.658], [3.945, 12.447, 5.658], [1.569, 16.563, 5.658], [3.945, 20.678, 5.658], [4.75, 24.691, 6.536], [2.374, 4.114, 6.536], [4.75, 8.229, 6.536], [2.374, 12.344, 6.536], [4.75, 16.46, 6.536], [2.374, 20.575, 6.536], [2.375, 1.37, 6.803], [4.751, 5.486, 6.803], [2.375, 9.601, 6.803], [4.751, 13.716, 6.803], [2.375, 17.832, 6.803], [4.751, 21.947, 6.803], [3.273, 24.688, 7.804], [0.897, 4.111, 7.804], [3.273, 8.226, 7.804], [0.897, 12.342, 7.804], [3.273, 16.457, 7.804], [0.897, 20.573, 7.804], [3.118, 2.836, 7.804], [0.742, 6.952, 7.804], [3.118, 11.067, 7.804], [0.742, 15.183, 7.804], [3.118, 19.298, 7.804], [0.742, 23.414, 7.804], [0.735, 1.281, 7.804], [3.111, 5.396, 7.804], [0.735, 9.512, 7.804], [3.111, 13.627, 7.804], [0.735, 17.742, 7.804], [3.111, 21.858, 7.804], [0.0, 2.744, 8.661], [2.376, 6.859, 8.661], [0.0, 10.974, 8.661], [2.376, 15.09, 8.661], [0.0, 19.205, 8.661], [2.376, 23.321, 8.661], [-0.002, -0.001, 9.133], [2.381, 4.108, 9.14], [-0.001, 8.235, 9.14], [2.38, 12.352, 9.139], [0.01, 16.462, 9.138], [2.383, 20.585, 9.13], [1.512, 2.719, 9.993], [3.881, 6.846, 9.985], [1.499, 10.964, 9.988], [3.856, 15.117, 10.006], [1.456, 19.232, 9.989], [3.836, 23.31, 9.946], [4.022, 3.989, 9.992], [1.635, 8.108, 10.0], [4.015, 12.233, 10.004], [1.681, 16.382, 9.993], [4.044, 20.48, 9.987], [1.647, 24.58, 9.96], [4.016, 1.485, 9.997], [1.638, 5.604, 9.995], [4.003, 9.725, 9.997], [1.64, 13.832, 9.954], [3.999, 17.919, 9.98], [1.628, 22.021, 9.984], [2.384, 1.303, 10.946], [4.758, 5.441, 10.93], [2.366, 9.578, 10.939], [4.768, 13.726, 10.969], [2.353, 17.877, 10.919], [4.737, 21.986, 10.911], [4.815, 2.718, 11.244], [2.42, 6.864, 11.25], [4.773, 10.993, 11.253], [2.396, 15.088, 11.238], [4.737, 19.186, 11.239], [2.387, 23.304, 11.248], [0.9, 1.382, 12.11], [3.297, 5.535, 12.073], [0.896, 9.654, 12.077], [3.264, 13.77, 12.075], [0.873, 17.855, 12.05], [3.256, 21.954, 12.066], [3.146, 0.031, 12.082], [0.781, 4.163, 12.056], [3.141, 8.295, 12.06], [0.739, 12.397, 12.084], [3.086, 16.45, 12.384], [0.669, 20.558, 12.35], [3.282, 2.668, 12.335], [0.896, 6.78, 12.373], [3.229, 10.908, 12.379], [0.822, 14.999, 12.087], [3.15, 19.102, 12.063], [0.802, 23.194, 12.072], [4.8, 24.639, 12.661], [2.39, 4.191, 12.674], [4.752, 8.308, 12.673], [2.346, 12.458, 12.67], [4.861, 16.447, 12.676], [2.434, 20.558, 12.667], [1.202, 3.324, 15.156], [3.619, 2.296, 14.175], [1.984, 0.447, 15.153], [1.065, 6.392, 14.296], [3.578, 4.962, 15.115], [1.037, 9.232, 15.107], [3.419, 7.724, 15.115], [0.791, 12.033, 15.078], [3.322, 10.567, 14.293], [0.6, 15.034, 15.098], [3.072, 13.56, 15.105], [5.047, 17.898, 15.09], [2.745, 16.527, 14.285], [4.917, 20.765, 14.2], [2.658, 19.33, 15.119], [4.49, 23.64, 15.182], [2.255, 22.159, 15.137], [3.269, 3.192, 17.242], [1.002, 1.773, 17.409], [3.556, 0.318, 17.402], [2.948, 6.178, 17.431], [0.73, 4.743, 17.381], [2.722, 9.083, 17.391], [0.495, 7.57, 17.261], [2.46, 11.929, 17.303], [4.928, 10.525, 17.38], [2.153, 14.873, 17.394], [4.674, 13.43, 17.38], [1.904, 17.724, 17.342], [4.362, 16.331, 17.308], [1.593, 20.635, 17.318], [4.129, 19.209, 17.407], [1.315, 23.553, 17.393], [3.86, 22.048, 17.383], [4.872, 3.188, 19.646], [2.636, 1.736, 19.646], [0.4, 0.283, 19.646], [4.593, 6.093, 19.646], [2.357, 4.641, 19.646], [4.313, 8.998, 19.646], [2.077, 7.546, 19.646], [4.034, 11.903, 19.646], [1.798, 10.451, 19.646], [3.754, 14.808, 19.646], [1.518, 13.356, 19.646], [3.475, 17.713, 19.646], [1.238, 16.261, 19.646], [3.195, 20.618, 19.646], [0.959, 19.166, 19.646], [2.916, 23.523, 19.646], [0.679, 22.071, 19.646], [1.704, 3.188, 21.949], [4.22, 1.736, 21.949], [1.984, 0.283, 21.949], [1.425, 6.093, 21.949], [3.941, 4.641, 21.949], [1.145, 8.998, 21.949], [3.661, 7.546, 21.949], [0.866, 11.903, 21.949], [3.382, 10.451, 21.949], [0.586, 14.808, 21.949], [3.102, 13.356, 21.949], [5.059, 17.713, 21.949], [2.822, 16.261, 21.949], [4.779, 20.618, 21.949], [2.543, 19.166, 21.949], [4.5, 23.523, 21.949], [2.263, 22.071, 21.949]]}, "notes_on_the_results": {"warnings": ["The ceramic's top, from which the height is taken, is at its highest Al, and 0.40 Å above the bare face's. Of the atoms in its outer 1 Å, 6 of 6 Al have risen by 0.38 to 0.40 Å and 5 of 18 O have risen by 0.20 to 0.25 Å. The rest have kept their heights within 0.1 Å."]}, "run_times": ["search of a film's placings with PET-MAD (188 atoms): 171 s on 16 vCPUs (Intel Xeon).", "r²SCAN+rVV10 relaxation of a slab, 5 runs (68 to 188 atoms): 40 to 574 s each on 16 vCPUs (AMD EPYC, Intel Xeon).", "r²SCAN+rVV10 levels of a slab (188 atoms): 40 s on 16 vCPUs (AMD EPYC)."]}